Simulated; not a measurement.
{"formula": "Y3Pd5", "space_group": "P-62m", "property": "orbital make-up of the electronic states", "method": {"name": "r²SCAN, with Löwdin's projections of the states", "program": "our DFT code", "known_error": "In our tests on 61 crystals, our DFT code and VASP agreed within 0.05 eV on a centre and 1 point on a share nine times in ten, but another choice of orbitals often changes a share by 10 to 60% of itself, and typically moves a centre by 0.1 eV, or by 0.3 for an early metal's d and 0.7 for a metal's p."}, "notes": ["Our DFT code projects the states on free atoms' orbitals, made orthogonal by Löwdin's method, and our own script averages over energy, so counts and shares are approximate.", "A shell's centre is the mean energy of the middle 80% of its filled states, over all its element's atoms, and its marks are the means around their 10% and 90% points. Its count includes its share of the bonds, so a formally empty shell has one too.", "Energies are from the Fermi level, and states are counted down to −12 eV, or −17 for Y 4d. A shell may have gaps between its marks, so its centre is a mean and needn't be a level. Weight in a distant band can pull a mark far out, and the centre too.", "Densities of states are of both spins, and are converged to about 5%, except beside narrow peaks and in dips. Those at the Fermi level are averaged over about 0.1 eV, so beside a steep edge they take in its tail.", "The rest of the states lies in shells that aren't named, such as most elements' outer s, or in no orbital, as between the atoms. Most metals' empty p shells aren't projected on, so their neighbours' counts and shares take in part of that weight.", "The d shell of Y is wide enough to take in part of the neighbours' states, so its weight in the filled states and at the Fermi level can be too high."], "caution": "The crystal's structure or ground state is in some doubt; see the notes after the results.", "structure": {"cell": {"a": 7.006, "c": 3.792}, "sites": [["Y", "3f", 0.3622, 0, 0], ["Pd", "2d", "1/3", "2/3", 0.5], ["Pd", "3g", 0.7691, 0, 0.5]], "relaxed_in": "r²SCAN", "starting_structure": "a calculated one, made by putting other elements into a structure from the Materials Project or the Crystallography Open Database and relaxing it with the learned potential PET-OMat"}, "values": {"filled_shells": {"Y 4d": {"electrons_per_atom": 1.9, "centre_eV": -2.76, "lower_mark_eV": -4.5, "upper_mark_eV": -0.4}, "Pd 4d": {"electrons_per_atom": 9.3, "centre_eV": -3.28, "lower_mark_eV": -4.5, "upper_mark_eV": -1.9}}, "states_at_the_fermi_level_per_eV_per_atom": 0.49, "mean_states_per_eV_per_atom_in_ranges_from_the_fermi_level": {"−1.5 to 0 eV": 0.41, "−0.3 to 0 eV": 0.34, "0 to 0.3 eV": 0.62, "0 to 1.5 eV": 0.63}, "shares_at_the_fermi_level_percent": {"Y 4d": 47, "Pd 4d": 24, "the rest": 29}, "states_at_the_fermi_level_per_eV_per_atom_of_its_element": {"Y 4d": 0.6, "Pd 4d": 0.19}}, "ground_state": {"method": "r²SCAN", "program": "our DFT code", "energy_above_hull_meV_per_atom": 25, "magnetic_order": "none"}, "notes_on_the_results": {"notes": ["Within 1.5 eV of the Fermi level the density of states, per eV and atom and averaged over about 0.1 eV, is highest (0.85) at +0.90 eV. Within 1.5 eV of the Fermi level it is lowest (0.29) at −1.15 eV.", "The remaining notes are on the crystal's structure and ground state.", "The crystal lies 25 meV per atom above another structure of this formula, one from Alexandria in space group Cmcm."]}, "run_times": {"this_property": ["Our DFT code, r²SCAN single point with density of states (8 atoms, 324 k-points, 2,057-point k-mesh for the density of states): 85 s on 4 vCPUs (AMD EPYC)."]}}